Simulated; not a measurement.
{"formula": "TiVPtZn", "space_group": "F-43m", "property": "magnetocrystalline anisotropy and orbital moments", "method": {"name": "r²SCAN with spin–orbit coupling, by second variation with a local stand-in for r²SCAN's exchange–correlation kernel in the spins' response", "program": "dft", "known_error": "We haven't tested its orbital moments against measurements."}, "notes": ["Orbital moments are means over a site's atoms, within atomic spheres, in second variation, and positive where parallel to the atom's spin.", "The finest k-mesh has 729 points, with 45 empty bands and a smearing of 0.1 eV.", "The remaining notes are on the crystal's structure and ground state.", "r²SCAN can give a metal moments that are too large, or that the real one lacks, and can choose the wrong order."], "structure": {"cell": {"a": 6.167}, "sites": [["Ti", "4a", 0, 0, 0], ["V", "4c", 0.25, 0.25, 0.25], ["Pt", "4d", 0.75, 0.75, 0.75], ["Zn", "4b", 0.5, 0.5, 0.5]], "relaxed_in": "r²SCAN", "starting_structure": "a calculated one from the Alexandria database"}, "values": {"anisotropy_constant_MJ_per_m3": null, "spin_magnetisation_T": 0.6, "orbital_moments_μB": {"spins along a": {"Ti": 0.018, "V": 0.021}}}, "ground_state": {"method": "r²SCAN", "program": "dft", "energy_above_hull_meV_per_atom": 0, "magnetic_order": "ferromagnetic"}, "notes_on_the_results": {"notes": ["Spin–orbit coupling is added to the collinear state by second variation. In r²SCAN the spin moments within atomic spheres are Ti 0.27, V 2.28, Pt 0.05 μB.", "The crystal and its order are cubic, so to second order in the coupling no direction is favoured. The fourth-order constant that is left isn't calculated. In a metal it is usually some hundredths of a MJ/m³, but can be much more where an atom has a large orbital moment."]}, "run_times": {"this_property": ["r²SCAN single point with force-theorem magnetic anisotropy (4 atoms, 9×9×9 k-mesh, spin-polarised): 26 s on 4 vCPUs (AMD EPYC)."]}}